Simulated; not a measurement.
{"formula": "Cs3ReO5", "space_group": "Cmcm", "property": "effective masses", "method": {"name": "r²SCAN without spin–orbit coupling or phonons, as the bare bands' conductivity masses, averaged over each edge's carriers at 300 K", "program": "The DFT code and BoltzTraP2 26.3.1", "known_error": "We have no test on bands as narrow as its holes', whose masses depend strongly on the functional, and whose real carriers often hop as small polarons, while in our tests the electrons' masses of 12 semiconductors were 8% off HSE06's."}, "notes": ["A carrier's mass is the harmonic mean over directions.", "The distance to the next band is the least at one k-point, among the states within 0.1 eV of the edge.", "A density-of-states mass gives the effective density of states at 300 K, and can lie under the conductivity mass where a band isn't parabolic.", "Spin–orbit coupling on its heavy atoms can change the masses markedly.", "Values are capped at 50 mₑ. A heavier mass is only rough, and the interpolation's noise can make it far too light.", "Coordinates of k are in the reciprocal axes of the conventional cell.", "The remaining notes are on the crystal's structure and ground state.", "The gap in r²SCAN is typically 20 to 30% too narrow, by our tests."], "values": {"electron_mass_mₑ": 2.3, "electron_masses_by_direction_mₑ": {"along c": 2.2, "along a": 2.3, "along b": 2.5}, "electron_density_of_states_mass_mₑ": 2.3, "effective_density_of_conduction_states_at_300_K_per_cm3": 8.5e+19, "conduction_bottom_at": "Γ", "distance_to_the_next_conduction_band_eV": 0.16, "hole_mass_mₑ": 28, "hole_masses_by_direction_mₑ": {"along c": 12, "along b": "over 50", "along a": "over 50"}, "hole_density_of_states_mass_mₑ": 22, "effective_density_of_valence_states_at_300_K_per_cm3": 2.7e+21, "valence_top_at": "near k = (0, 0.35, 0)", "distance_to_the_next_valence_band_eV": 0.0}, "structure": {"cell": {"a": 9.739, "b": 8.764, "c": 9.137}, "sites": [["Cs", "4c", 0, 0.1986, 0.25], ["Cs", "8e", 0.2684, 0, 0], ["Re", "4c", 0, 0.7442, 0.25], ["O", "4c", 0, 0.5395, 0.25], ["O", "8f", 0, 0.1587, 0.5772], ["O", "8g", 0.1901, 0.7498, 0.25]], "relaxed_in": "r²SCAN", "starting_structure": "a calculated one from the Materials Cloud three-dimensional crystals database, as copied in the data set Massive Atomic Diversity"}, "ground_state": {"method": "r²SCAN", "program": "dft", "energy_above_hull_meV_per_atom": 0, "magnetic_order": "none"}, "notes_on_the_results": {"notes": ["The valence band comes within 0.02 eV of its top at Γ too.", "Holes, whose edge lies at a point near k = (0, 0.35, 0): 11.8 mₑ along c, 70 along b and 120 along a, with a harmonic mean of 27.9. Their band comes within 0.02 eV of that edge at Γ, where the gap counts as direct. Their density-of-states mass, with all bands and valleys, is 22.4 mₑ. At the edge's own wavevector, the next band lies 0.16 eV lower. Among the states within 0.1 eV of the edge, that vertical distance falls to zero.", "The interpolation failed our checks on a uniform k-mesh of 144 points, so these masses are from one of 392, with any finer points near the band edges."]}, "run_times": {"this_property": ["r²SCAN single point with band energies, 10 runs (18 atoms, 32 k-points): from 10 s (bands at 32 k-points) to 38 s (bands at 320 k-points) on 16 vCPUs (AMD EPYC), summing to 4.0 min.", "r²SCAN single point with band energies, 2 runs (18 atoms, 32 k-points, bands at 1 k-point): 10 to 13 s each on 4 vCPUs (AMD EPYC).", "BoltzTraP2, band interpolation and Boltzmann transport, 2 runs (18 atoms, 10 bands): 5 s (308 irreducible k-points) and 8 s (868 irreducible k-points) on 4 vCPUs (Intel Xeon).", "Together these used 66 vCPU-minutes."]}}